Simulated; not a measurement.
{"formula": "NbMnRuAl", "space_group": "F-43m", "property": "orbital make-up of the electronic states", "method": {"name": "r²SCAN, with Löwdin's projections of the states", "program": "our DFT code", "known_error": "In our tests on 61 crystals, our DFT code and VASP agreed within 0.05 eV on a centre and 1 point on a share nine times in ten, but another choice of orbitals often changes a share by 10 to 60% of itself, and typically moves a centre by 0.1 eV, or by 0.3 for an early metal's d and 0.7 for a metal's p."}, "notes": ["Our DFT code projects the states on free atoms' orbitals, made orthogonal by Löwdin's method, and our own script averages over energy, so counts and shares are approximate.", "A shell's centre is the mean energy of the middle 80% of its filled states, over all its element's atoms, and its marks are the means around their 10% and 90% points. Its count includes its share of the bonds, so a formally empty shell has one too.", "Energies are from the Fermi level, and states are counted down to −12 eV, or −17 for Nb 4d and Al 3p. A shell may have gaps between its marks, so its centre is a mean and needn't be a level. Weight in a distant band can pull a mark far out, and the centre too.", "Densities of states are of both spins, and are converged to about 5%, except beside narrow peaks and in dips. Those at the Fermi level are averaged over about 0.1 eV, so beside a steep edge they take in its tail.", "The rest of the states lies in shells that aren't named, such as most elements' outer s, or in no orbital, as between the atoms. Most metals' empty p shells aren't projected on, so their neighbours' counts and shares take in part of that weight.", "The remaining notes are on the crystal's structure and ground state.", "r²SCAN can give a metal moments that are too large, or that the real one lacks, and can choose the wrong order."], "caution": "The crystal's structure or ground state is in some doubt; see the notes after the results.", "values": {"filled_shells": {"Nb 4d": {"electrons_per_atom": 4.3, "centre_eV": -2.85, "lower_mark_eV": -5.3, "upper_mark_eV": -0.7}, "Mn 3d": {"electrons_per_atom": 5.7, "centre_eV": -2.77, "lower_mark_eV": -4.4, "upper_mark_eV": -0.7}, "Ru 4d": {"electrons_per_atom": 7.4, "centre_eV": -2.93, "lower_mark_eV": -4.8, "upper_mark_eV": -1.4}, "Al 3p": {"electrons_per_atom": 2.4, "centre_eV": -3.43, "lower_mark_eV": -5.5, "upper_mark_eV": -1.0}}, "states_at_the_fermi_level_per_eV_per_atom": 0.48, "mean_states_per_eV_per_atom_in_ranges_from_the_fermi_level": {"−1.5 to 0 eV": 0.65, "−0.3 to 0 eV": 0.59, "0 to 0.3 eV": 0.57, "0 to 1.5 eV": 0.66}, "shares_at_the_fermi_level_percent": {"Mn 3d": 38, "Nb 4d": 23, "Ru 4d": 21, "Al 3p": 8, "the rest": 10}, "states_at_the_fermi_level_per_eV_per_atom_of_its_element": {"Nb 4d": 0.44, "Mn 3d": 0.72, "Ru 4d": 0.41, "Al 3p": 0.16}}, "structure": {"cell": {"a": 6.183}, "sites": [["Nb", "4a", 0, 0, 0], ["Mn", "4c", 0.25, 0.25, 0.25], ["Ru", "4d", 0.75, 0.75, 0.75], ["Al", "4b", 0.5, 0.5, 0.5]], "relaxed_in": "r²SCAN", "starting_structure": "a calculated one from the Open Quantum Materials Database"}, "ground_state": {"method": "r²SCAN", "program": "our DFT code", "energy_above_hull_meV_per_atom": 63, "magnetic_order": "antiferromagnetic"}, "notes_on_the_results": {"notes": ["Within 1.5 eV of the Fermi level the density of states, per eV and atom and averaged over about 0.1 eV, is highest (1.26) at −1.40 eV. Within 1.5 eV of the Fermi level it is lowest (0.13) at −0.90 eV.", "The remaining notes are on the crystal's structure and ground state.", "In its magnetic order, a distortion strains the crystal by up to 0.8%, which is averaged out in the structure that is given."]}, "run_times": {"this_property": ["Our DFT code, r²SCAN single point with density of states (8 atoms, 384 k-points, 2,475-point k-mesh for the density of states, spin-polarised): 54 s on 16 vCPUs (AMD EPYC)."]}}